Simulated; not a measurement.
{"formula": "CsIO3", "space_group": "Pmn2_1", "property": "elastic stiffness", "method": {"name": "r²SCAN, from the stresses under strains of about 1% with the atoms relaxed, at 0 K", "program": "dft", "known_error": "In our tests of r²SCAN on semiconductors and insulators without moments, the bulk modulus was typically 6% from the measured one (167 crystals), and the shear modulus 4%, mostly too high (57)."}, "notes": ["The constants are the independent ones, in Voigt's notation, with x along a and y in the plane of a and b.", "The first three moduli are a polycrystal's, as Hill's means of Reuss's and Voigt's bounds, and they give the sound speeds and the Debye temperature. The hydrostatic bulk modulus is a single crystal's, in the limit of zero pressure. The minimum conductivity is Cahill's estimate of what vibrations alone would carry in the same solid fully disordered, at high temperature, and isn't the crystal's.", "An elastically stable crystal can still have unstable vibrations.", "The values leave out spin–orbit coupling.", "The remaining notes are on the crystal's structure and ground state.", "The gap in r²SCAN is typically 20 to 30% too narrow, by our tests."], "values": {"bulk_modulus_GPa": 23.0, "shear_modulus_GPa": 14.5, "young_modulus_GPa": 36.1, "poisson_ratio": 0.24, "elastically_stable": true, "elastic_constants_GPa": {"C11": 46.4, "C12": 17.3, "C13": 9.6, "C22": 38.7, "C23": 13.7, "C33": 41.4, "C44": 15.8, "C55": 11.4, "C66": 18.5}, "density_g_per_cm3": 4.96, "hydrostatic_bulk_modulus_GPa": 23.0, "bulk_modulus_bounds_GPa": [23.0, 23.0], "shear_modulus_bounds_GPa": [14.2, 14.9], "universal_anisotropy_index": 0.22, "bulk_over_shear_modulus": 1.58, "young_moduli_along_x_y_z_GPa": [38.3, 29.7, 36.2], "linear_compressibilities_along_x_y_z_per_TPa": [12.8, 14.3, 16.5], "longitudinal_sound_speed_km_per_s": 2.93, "transverse_sound_speed_km_per_s": 1.71, "mean_sound_speed_km_per_s": 1.9, "debye_temperature_K": 206, "minimum_lattice_thermal_conductivity_W_per_m_K": 0.47}, "measured": ["Measured on CsIO3 (monoclinic): density 4.85 g/cm³.", "Measured on CsIO3 (cubic, Pm-3m): density 4.85 g/cm³.", "Measured on CsIO3 (phase not stated): density 4.934 g/cm³ (293 K)."], "structure": {"cell": {"a": 6.644, "b": 4.676, "c": 6.636}, "sites": [["Cs", "2a", 0, 0.0041, 0], ["I", "2a", 0, 0.522, 0.4829], ["O", "2a", 0, 0.9066, 0.5185], ["O", "4b", 0.2095, 0.4865, 0.3095]], "relaxed_in": "r²SCAN", "starting_structure": "a calculated one from the Materials Project"}, "ground_state": {"method": "r²SCAN", "program": "dft", "energy_above_hull_meV_per_atom": 0, "magnetic_order": "none"}, "run_times": {"this_property": ["r²SCAN relaxation in a fixed cell for the elastic constants, 6 runs (10 atoms, 90 k-points): from 12 s to 20 s (both of those: 5 steps) on 16 vCPUs (AMD EPYC), summing to 97 s.", "r²SCAN relaxation in a fixed cell for the elastic constants (10 atoms, 90 k-points, 3 steps): 22 s on 4 vCPUs (AMD EPYC).", "Together these used 27 vCPU-minutes."]}}